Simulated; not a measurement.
{"formula": "Na3NpSb2Te6", "space_group": "C2/m", "property": "Bader charges", "method": {"name": "r²SCAN+rVV10, with Bader's analysis of the density", "program": "our DFT code", "known_error": "In our tests on over 100 crystals, our DFT code's and VASP's mean charges of an element differed by 0.01 e in the median, and by about 0.3 e at most, in perchlorates, where our DFT code's match a calculation with all the electrons."}, "notes": ["A Bader charge is not an oxidation state: in a salt it's usually smaller, and in an alloy it also counts how the atoms share the space.", "Our own script averages the atoms' charges, and gives any maximum of the density on a bond between two like atoms of a non-metal or metalloid to those atoms.", "The remaining notes are on the crystal's structure and ground state.", "A partly filled 5f shell has several states in r²SCAN, and a calculation can end in one that is up to 0.1 eV per atom above the lowest, with another gap and another ranking of the magnetic orders.", "The ground state's moments on neptunium are the spins alone, without the orbital moments that spin–orbit coupling brings. The real moments on neptunium, and their order, may be quite different, or they may vanish.", "Spin–orbit coupling, which is left out, splits the 5f bands of neptunium, and may change the band gap markedly.", "With moments on an open 5f shell, the gap in r²SCAN+rVV10 was typically one to two thirds of HSE06's in our tests, both without spin–orbit coupling, which may narrow them.", "r²SCAN+rVV10 can choose the wrong magnetic order, or give one to a crystal that really has none."], "values": {"mean_charges_e": {"Na": 0.85, "Np": 1.66, "Sb": 0.73, "Te": -0.95}, "mean_basin_volumes_Å3": {"Na": 10.2, "Np": 24.0, "Sb": 25.0, "Te": 46.0}}, "structure": {"cell": {"a": 7.679, "b": 13.302, "c": 7.879, "beta": 108.93}, "sites": [["Na", "2a", 0, 0, 0], ["Na", "4g", 0, 0.3328, 0], ["Np", "2d", 0, 0.5, 0.5], ["Sb", "4h", 0, 0.1671, 0.5], ["Te", "4i", 0.2381, 0, 0.7377], ["Te", "8j", 0.2491, 0.3292, 0.7359]], "relaxed_in": "r²SCAN+rVV10", "starting_structure": "a calculated one from the Alexandria database"}, "ground_state": {"method": "r²SCAN+rVV10", "program": "our DFT code", "energy_above_hull_meV_per_atom": null, "magnetic_order": "antiferromagnetic"}, "notes_on_the_results": {"notes": ["The remaining notes are on the crystal's structure and ground state.", "The spins lie 7.7 Å or more apart and hardly couple, so they would be paramagnetic at all but the lowest temperatures.", "The f electrons can settle in several states here, and a plain start needn't reach the lowest. So after a first relaxation and search of the magnetic orders, our DFT code searched for it, on coarse settings and with no symmetry imposed. The r²SCAN+rVV10 structure and order were then found again, starting from that search's orbitals. A lower state may still exist, as in a larger cell. The crystal isn't compared with competing phases, since their orbitals weren't searched in that way. The ground state wasn't run with spin–orbit coupling, since such a run can't be started from chosen orbitals here."]}, "run_times": {"this_property": ["Our DFT code, r²SCAN+rVV10 single point with Bader charges (24 atoms, 64 k-points, spin-polarised): 8.7 min on 16 vCPUs (Intel Xeon)."]}}